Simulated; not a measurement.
{"formula": "La6RhPt2", "space_group": "P2_1/c", "property": "Bader charges", "method": {"name": "r²SCAN, with Bader's analysis of the density", "program": "our DFT code", "known_error": "In our tests on over 100 crystals, our DFT code's and VASP's mean charges of an element differed by 0.01 e in the median, and by about 0.3 e at most, in perchlorates, where our DFT code's match a calculation with all the electrons."}, "notes": ["Sites are numbered by element in the order of the structure's list, and are given only where an element's atoms differ by 0.05 e or more.", "A Bader charge is not an oxidation state: in a salt it's usually smaller, and in an alloy it also counts how the atoms share the space.", "Our own script averages the atoms' charges, and gives any maximum of the density on a bond between two like atoms of a non-metal or metalloid to those atoms.", "Electrons between the atoms, as in an electride, count as an atom's unless the density has a maximum there.", "The values leave out spin–orbit coupling."], "caution": "The crystal's structure or ground state is in some doubt; see the notes after the results.", "structure": {"cell": {"a": 6.992, "b": 7.524, "c": 12.323, "beta": 119.65}, "sites": [["La", "4e", 0.0864, 0.0536, 0.2504], ["La", "4e", 0.2582, 0.6782, 0.0816], ["La", "4e", 0.3871, 0.184, 0.0676], ["Rh", "2a", 0, 0, 0], ["Pt", "4e", 0.3311, 0.1119, 0.7806]], "relaxed_in": "r²SCAN", "starting_structure": "a calculated one from the Alexandria database"}, "values": {"mean_charges_e": {"La": 0.99, "Rh": -1.75, "Pt": -2.1}, "charges_of_unlike_sites_e": {"La1": 0.97, "La2": 0.91, "La3": 1.09}, "mean_basin_volumes_Å3": {"La": 30.0, "Rh": 29.4, "Pt": 36.2}}, "ground_state": {"method": "r²SCAN", "program": "our DFT code", "energy_above_hull_meV_per_atom": 29, "magnetic_order": "ferromagnetic", "kind_of_order_is_decided_in_this_method": false}, "notes_on_the_results": {"notes": ["The remaining notes are on the crystal's structure and ground state.", "The magnetic order is undecided, since a rougher run with opposed spins, which are slight within the atomic spheres, ended near or below parallel spins and wasn't followed up. DFT often gives a metal weak moments that the real one lacks, so this one's may not be real."]}, "run_times": {"this_property": ["Our DFT code, r²SCAN single point with Bader charges (18 atoms, 168 k-points, spin-polarised): 6.3 min on 16 vCPUs (Intel Xeon)."]}}